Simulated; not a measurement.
{"formula": "BaSb2B2O7", "space_group": "R32", "property": "point defect", "of": {"defect": "Te on Sb's site"}, "method": {"name": "HSE06 supercell at one k-point, with the atoms held where r²SCAN left them after a search in PBEsol, and corrected for its size", "program": "VASP 6.6.1, with our DFT code for the band gap and the permittivities, and pydefect 0.10.1 for the correction"}, "notes": ["Charges from +1 to −1 were calculated, in a supercell of 72 atoms whose images lie 10.2 Å apart. There, at one mean-value k-point, away from Γ, VASP relaxed eight defect structures with PBEsol, and then, with r²SCAN, the best at each charge that the defect held. A relaxation stops, often at its first step in the second functional, once it is predicted to gain under 4 meV more in the first or 8 meV in the second, and that gain is counted. One that runs out of steps may have up to 50 meV left. The size correction (after Kumagai and Oba) uses a static permittivity of 12.1 to 14.1 by axis.", "VASP then ran HSE06 on four of the defect's structures and on the perfect cell, with the atoms held. Those are the states that were stable in r²SCAN or might become so, and the hybrid hasn't tested any other charge. The valence-band top is the perfect cell's highest level, moved by r²SCAN's step from its k-point to the true top, and the gap of 3.6 eV is HSE06's by our DFT code. These values leave out spin–orbit coupling, which hardly changes the ground state's gap.", "Only the nearest neighbours are listed, so longer bonds may be left out.", "The remaining notes are on the crystal's structure and ground state.", "The gap in r²SCAN is typically 20 to 30% too narrow, by our tests."], "caution": "Some of these results are doubtful; see the notes after them.", "structure": {"cell": {"a": 5.102, "c": 22.035}, "sites": [["Ba", "3a", 0, 0, 0], ["Sb", "6c", 0, 0, 0.209], ["B", "6c", 0, 0, 0.4337], ["O", "3b", 0, 0, 0.5], ["O", "18f", 0.0282, 0.5672, 0.0749]], "relaxed_in": "r²SCAN", "starting_structure": "a calculated one, made by putting other elements into a structure from the Materials Project or the Crystallography Open Database and relaxing it with the learned potential PET-OMat"}, "values": {"host_band_gap_eV": 3.59, "stable_charges": [1, 0, -1], "transition_levels": [{"charges": "+1/0", "above_valence_band_eV": 2.96, "below_conduction_band_eV": 0.63}, {"charges": "0/-1", "above_valence_band_eV": 3.04, "below_conduction_band_eV": 0.54}]}, "ground_state": {"method": "r²SCAN", "program": "our DFT code", "energy_above_hull_meV_per_atom": 8, "magnetic_order": "none"}, "notes_on_the_results": {"notes": ["As the Fermi level rises through the gap, the defect's charge goes from +1 to 0, then −1. (+1/0) lies 2.96 eV above the valence-band top and 0.63 eV below the conduction-band bottom. (0/−1) lies 3.04 eV above the valence-band top and 0.54 eV below the conduction-band bottom.", "Counting from the valence-band top, the study from r²SCAN's energies, in the same gap, has (+1/0) at 2.47 eV; (0/−1) unsettled at 3.29 eV. That study's energy at a charge of 0 isn't plain r²SCAN's, whose self-interaction tends to spread a carrier. The trapped electron's energy is taken from its orbital, as calculated in the same structure without that carrier. Not all of that study's levels are settled.", "At a charge of +1, it has 3 O at 1.88 Å, where Sb had 3 O at 1.95 Å. At a charge of 0, with one unpaired electron and 39% of the atoms' spin on one Te, it has 3 O at 1.91 to 2.00 Å, where Sb had 3 O at 1.95 Å. At a charge of −1, it has 3 O at 1.95 to 2.26 Å, where Sb had 3 O at 1.95 Å, and lies 0.4 Å off the site.", "With self-interaction taken out, the study in r²SCAN traps an electron 1.12 eV from the conduction-band bottom, at a charge of 0. Methods can differ by half an eV or more on such a carrier, even on one structure.", "The charge 0 is stable by only 0.04 eV, which is within this method's error, so it may not be stable at all. HSE06 often makes so wide a gap too narrow, by a few tenths of an eV or, in the widest, by over 2 eV, so levels may lie further from one edge or both than is given, and one just inside the true gap may be missed."], "on_the_method": {"known_error": "Twenty donors' levels were 0.13 eV from measured ones on average, but the eight deeper than 0.1 eV were 0.3 off and the worst 1.2."}}, "run_times": {"this_property": ["Our DFT code, r²SCAN single point (12 atoms, 64 k-points): 6 s on 4 vCPUs (AMD EPYC).", "Our DFT code, HSE06 single point with band energies (12 atoms, 64 k-points, bands at 4 k-points): 79 s on 16 vCPUs (Intel Xeon).", "Our DFT code, r²SCAN single point with band energies (12 atoms, 108 k-points, bands at 4 k-points): 10 s on 4 vCPUs (Intel Xeon).", "Our DFT code, r²SCAN DFPT Γ-point phonons, permittivity and Born charges with their ground state (12 atoms, 64 k-points, further k-points of its own for the field's response): 96 s on 4 vCPUs (Intel Xeon Platinum 8175M).", "Our DFT code, r²SCAN DFPT Γ-point phonons with their ground state (12 atoms, 196 k-points): 26 s on 16 vCPUs (Intel Xeon).", "pydefect, finite-size charge corrections, 16 runs: 2 to 3 s each on 4 vCPUs, summing to 38 s.", "Its runs, timed or not, include those on the perfect crystal, and the semilocal search for the defect's structures."]}}